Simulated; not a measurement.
{"property": "capture of carriers at a defect's level", "host": "α-quartz SiO₂", "formula": "SiO2", "space_group": "P3_221", "defect": "C on a site of Si", "symbol": "C_Si", "level": "(+1/0)", "series": ["Capture at the levels of C_Si in α-quartz SiO₂", "Capture at the (+1/0) level of C_Si in α-quartz SiO₂, alone and with a neighbouring defect", "Capture at the (+1/0) level of defects on a site of Si in α-quartz SiO₂", "Capture at the (+1/0) level of C on a cation's site, in several hosts"], "method": "Every value is calculated by DFT, and not measured, in our plane-wave PAW DFT code. Each is under its method's name: the screened hybrid HSE06; DD-r²SCAN, which is r²SCAN with a share of 1/ε∞ = 0.417 of unscreened exact exchange; the middle-range hybrid HISS; or plain r²SCAN, whose gap is too narrow. The cell has 144 sites, on r²SCAN's lattice, with one mean-value k-point and smooth cutoffs centred on 510 eV (HSE06 and HISS) and 540 eV (DD-r²SCAN and r²SCAN). Each charge's start came from a search of many sites, shapes and spins in r²SCAN and HSE06, on an earlier build. HSE06 relaxed those starts. To find two states that a downhill path joins, one charge's structure is then given the other charge and relaxed. Each method relaxed both states at those spins, and followed each along the line through the minima, with closed shells kept unpolarised. Lower electronic states were searched for at both minima's structures, and not at the other points. The points take a looser SCF tolerance than the default, which moved a test's energy by under 0.2 meV. Where the carrier leaves its orbital on the defect, the difference of the two curves is extended as a straight line. Levels have Kumagai and Oba's correction (Phys. Rev. B 89, 195205), and count from that method's own band edges. The ions beyond the cell are added, as a second vibration that a point charge displaces, to the relaxation energies, Huang–Rhys factors, light, barriers and cross-sections. Cross-sections follow Alkauskas, Yan and Van de Walle (Phys. Rev. B 90, 075202), on each method's anharmonic curves. All take HSE06's electron–phonon coupling with the bands within 26 meV of the edge, uncorrected for the cell's charge, and a point charge's Sommerfeld factor at HSE06's harmonic mean mass. That analysis is by our own code. There is no spin–orbit coupling, dispersion term, vibrational entropy or narrowing of the gap by vibrations.", "lab_check": {"result": "This kind missed most of the marks that were set before it was compared with measurements. Only its levels passed. The figures are HSE06's, mostly for Si, Ge and GaN, and no gate oxide or silicon nitride was checked.", "levels": "Passed in HSE06 and DD-r²SCAN, and missed in the other two. 55 of 57 were found, and missed by 0.13 eV on average (10% of the gap), and by up to 0.67. DD-r²SCAN's missed by 0.13, HISS's by 0.18 and r²SCAN's by 0.28. Differences within a host missed by 0.14 eV, which is 90% of their mean size, though those over 0.2 eV had the right sign in 93% of pairs. The only three in oxides (Ga₂O₃ and ZnO) were all about 0.4 eV too shallow (34 to 71% of their depth). HSE06's gaps of GaN and AlN are 8% too narrow, and the other hybrids' 5 to 16% too wide. Oxides' gaps may be further off.", "relaxation_energies": "Missed. 20 were too large by 0.17 eV on average (53% of the measured mean), as an offset and not a factor, and the other hybrids' were larger still. In GaN about 0.07 eV of that comes from how the measured ones are defined. Changes within a host were good to 28%, and those over 0.1 eV had the right sign in 96% of pairs. Ten phonon energies were 37% too low, largely as they leave out the ions beyond the cell.", "light": "Missed. All 16 energies were too low, by 0.45 eV on average (17%; DD-r²SCAN's missed by 12% and HISS's by 11%) and by up to 1.3 in ZnO, though changes over 0.2 eV within a host all had the right sign. Ten widths in GaN were within 11% on average, but their order was unreliable.", "cross_sections": "Missed badly. 30 of 44 got a value. The 16 that release under three times their relaxation energy were off by a median factor of 10, and by up to 10⁵. The other 14 were off by a median factor of about 6,000, and by up to 10¹⁰ or more, nearly all too low, as were all 7 at attractive centres.", "barriers": "Missed. The cross-sections' own had a value for only 11, which missed by 0.02 eV on average, or as much as their size. Of the 16 classical barriers on the curves, 8 were under 0.1 eV, and the rest were 0.12 to 2.3 eV. So a high barrier or a small cross-section here doesn't show that the real capture is slow."}, "known_error": "A random sample, of 69 levels of 25 defects, was repeated in HSE06 in a cell about twice as large, at one k-point. In gaps over 2 eV the levels moved by 0.3% of the gap on average, the relaxation energies by 1.5% of their mean and the barriers by 5% of theirs. In narrower gaps those were 1.3%, 7% and 27%, the last mostly in a few cases. Cross-sections typically moved under twofold, but at worst by over 10⁵ (in Ge). By the later, fuller set of those repeats, about one in nine distances between the minima, and one in seven Huang–Rhys factors, moved by 10% or more. Searching 26 crossings in all coordinates changed their barriers by about 20% of their mean, and lowered 5 by over 0.1 eV. In a small cell, VASP's HSE06 repeated 172 sums of the two relaxation energies to 0.3% of their mean in the wider gaps, and to 0.5% in the narrower. In one more it ended in another electronic state, and was 55% higher. A barrier that rests on an extended curve is rough. Searching 61 defects again, with three times the random moves, found a lower state at 7 of their 183 stable charges (4%).", "definitions": "Q is the mass-weighted distance along the straight line from the higher charge's minimum (x = 0) to the lower's (x = 1). A charge's relaxation energy is its energy at the other's structure above its own minimum. Its phonon energy is from the cell's curvature along Q about that minimum, and its Huang–Rhys factor counts the phonons in its relaxation. A barrier on the curves is the least classical energy at which the two states meet, with the carrier at its band's edge. Tunnelling or a crossing off the line can make a real activation energy far lower, and a repulsive centre's field adds to it. Marcus's is (released − λ)²/4λ, for the mean relaxation energy λ, where the two are within twofold. A capture is inverted if it releases more than the final charge's relaxation energy. Light's energies are vertical ones, between the level and that band's edge. They're given where they lie in the gap and both charges keep the carrier on the defect, and don't show that it glows. A width is at half height, for a Gaussian. It takes one vibration along the line for all those in the cell, and so is narrower than they would give wherever soft and stiff ones both take part. A cross-section is for direct capture by many phonons alone, into one final structure, and is the coefficient over √(3kT/m), with the density-of-states mass. It leaves out capture through excited or hydrogen-like states, other vibrations, Auger capture and light, so a real one can be far larger. The carrier is taken to be in its band, though many oxides trap holes by themselves. A host's atom between the sites, with an empty site beside it, has sometimes just swung aside by about 1 Å, with its bonds whole. A small v is a vacancy.", "notes_with_values_in_HSE06_unless_they_name_another_method": ["Some of these results are doubtful; see the notes after them."], "band_gap_eV": {"HSE06": 7.82, "DD-r²SCAN": 10.58, "HISS": 8.97, "r²SCAN": 6.61}, "level_above_valence_band_eV": {"HSE06": 0.82, "DD-r²SCAN": 2.67, "HISS": 1.46, "r²SCAN": 0.08}, "distance_between_the_minima_u½Å": {"HSE06": 5.98, "DD-r²SCAN": 6.31, "HISS": 6.11, "r²SCAN": 5.87}, "longest_move_of_an_atom_Å": {"HSE06": 0.76, "DD-r²SCAN": 0.78, "HISS": 0.77, "r²SCAN": 0.76}, "part_of_each_relaxation_energy_from_ions_beyond_the_cell_eV": 0.33, "states": [{"charge": 1, "net_spin_μB": 1, "structure_in_HSE06": "One C lies 0.70 Å from a 4-fold site of Si, with 3 O at 1.27 to 1.28 Å.", "relaxation_is_a_rough_one_from_an_extended_curve_in": "HSE06, HISS and r²SCAN", "relaxation_energy_eV": {"HSE06": 2.16, "DD-r²SCAN": 2.55, "HISS": 2.75, "r²SCAN": 1.65}, "phonon_energy_meV": {"HSE06": 28, "DD-r²SCAN": 28, "HISS": 29, "r²SCAN": 27}, "Huang_Rhys_factor": {"HSE06": 68.0, "DD-r²SCAN": 81.0, "HISS": 87.0, "r²SCAN": 50.0}}, {"charge": 0, "net_spin_μB": 0, "structure_in_HSE06": "One C lies on a 4-fold site of Si, with 4 O at 1.38 to 1.39 Å.", "relaxation_energy_eV": {"HSE06": 2.92, "DD-r²SCAN": 3.07, "HISS": 3.09, "r²SCAN": 2.68}, "phonon_energy_meV": {"HSE06": 70, "DD-r²SCAN": 70, "HISS": 72, "r²SCAN": 67}, "Huang_Rhys_factor": {"HSE06": 40.0, "DD-r²SCAN": 42.0, "HISS": 41.0, "r²SCAN": 38.0}}], "electron_capture": {"reaction": "C_Si(+1) + e⁻ → C_Si(0)", "centre": "attractive", "energy_released_eV": {"HSE06": 7.0, "DD-r²SCAN": 7.91, "HISS": 7.52, "r²SCAN": 6.53}, "barrier_on_the_curves_eV": {"HSE06": "not found, as the level stops moving", "DD-r²SCAN": "not found, as the level stops moving", "HISS": "not found, as the level stops moving", "r²SCAN": "over 2.5"}, "Marcus's_barrier_eV": {"HSE06": 1.96, "DD-r²SCAN": 2.3, "HISS": 1.81, "r²SCAN": 2.21}, "emitted_light_eV": {"HSE06": 4.08, "DD-r²SCAN": 4.83, "HISS": 4.42, "r²SCAN": 3.85}, "its_width_at_0_K_eV": {"HSE06": 0.55, "DD-r²SCAN": 0.54, "HISS": 0.55, "r²SCAN": 0.55}, "absorbed_light_that_frees_the_carrier_eV": {"DD-r²SCAN": 10.46}, "doubts_on_the_cross_section": "The coupling along the line is very weak, as it is where symmetry forbids it, so other vibrations, or a band just past the edge, may carry the capture. An attractive centre often captures much faster through its hydrogen-like states.", "direct_multiphonon_cross_section_at_300_K_cm²": {"r²SCAN": "under 1e-24"}, "in_HSE06": {"coupling_eV_per_u½Å": 0.0006, "coupling_taken_at": "C_Si(+1)", "Sommerfeld_factor_at_300_K": 25.0}}, "hole_capture": {"reaction": "C_Si(0) + h⁺ → C_Si(+1)", "centre": "neutral", "energy_released_eV": {"HSE06": 0.82, "DD-r²SCAN": 2.67, "HISS": 1.46, "r²SCAN": 0.08}, "barrier_rests_on_an_extended_curve_in": "HSE06, DD-r²SCAN, HISS and r²SCAN", "barrier_on_the_curves_eV": {"DD-r²SCAN": 0.0}, "Marcus's_barrier_eV": {"HSE06": 0.29, "DD-r²SCAN": 0.0, "HISS": 0.18, "r²SCAN": 0.5}, "emitted_light_eV": {"DD-r²SCAN": 0.12}, "absorbed_light_that_frees_the_carrier_eV": {"HSE06": 3.74, "DD-r²SCAN": 5.75, "HISS": 4.55, "r²SCAN": 2.75}, "doubts_on_the_cross_section": "A value over 1.0e-14 cm² passes what s-wave scattering allows at 300 K, so it only shows that the capture is very fast.", "direct_multiphonon_cross_section_at_300_K_cm²": {"HSE06": 1.8e-22, "DD-r²SCAN": 2.5e-14, "HISS": 5.5e-20, "r²SCAN": "under 1e-24"}, "its_range_among_the_hybrids_in_decades": 8.1, "in_HSE06": {"coupling_eV_per_u½Å": 0.012, "coupling_taken_at": "C_Si(+1)", "Sommerfeld_factor_at_300_K": 1.0, "coefficient_at_300_K_cm³_per_s": 1e-15, "cross_section_cm²": {"150 K": "under 1e-24", "450 K": 4.4e-20}, "its_activation_energy_near_300_K_eV": 0.41}}, "agreement_between_methods": {"the_level_lies": {"in the gap's lower half": "HSE06, DD-r²SCAN, HISS and r²SCAN"}, "the_electron's_capture_is": {"inverted": "HSE06, DD-r²SCAN, HISS and r²SCAN"}, "the_hole's_capture_is": {"not inverted": "HSE06, HISS and r²SCAN", "inverted": "DD-r²SCAN"}, "range_of_λ_among_the_hybrids_as_percent_of_its_mean": 14}, "atoms_in_HSE06": {"orbital_that_takes_the_carrier": "By Löwdin's projections at x = 0.43 and one k-point, which can make like atoms differ, it has 85% on O4 (mostly p) and 6% on O5 (mostly p), and 1% on the half of the atoms that is furthest from the defect.", "bonds_and_near_distances_that_change_most_Å_from_+1_to_0": ["O4–C1 2.491 → 1.388", "O1–C1 1.270 → 1.380", "O3–C1 1.281 → 1.388", "O2–C1 1.273 → 1.379", "Si2–O2 1.709 → 1.633", "O3–Si1 1.704 → 1.636"], "columns": "atom | place at x = 0, in Å from the defect's middle | move to x = 1, in Å | moments at x = 0 and 1, in μB | Bader charges likewise", "nearest_atoms": ["C1 | 0.00 0.00 0.00 | 0.49 -0.32 0.48 | 0.00 0.00 | 2.51 2.33", "O1 | -0.52 0.74 0.89 | 0.19 -0.07 0.07 | 0.00 0.00 | -1.42 -1.43", "O2 | -0.58 -1.11 -0.24 | 0.25 -0.21 0.23 | 0.00 0.00 | -1.40 -1.43", "O3 | 1.03 0.33 -0.68 | 0.27 -0.17 0.14 | 0.00 0.00 | -1.41 -1.42", "O4 | 1.43 -0.92 1.82 | -0.14 0.12 -0.32 | 0.87 0.00 | -0.86 -1.42", "Si1 | 1.75 1.74 -1.31 | 0.04 -0.17 0.10 | 0.00 0.00 | 3.35 3.35", "Si2 | -0.61 -2.40 -1.36 | 0.08 0.01 0.13 | 0.00 0.00 | 3.35 3.35", "O5 | 0.82 -2.81 3.46 | -0.07 0.07 -0.16 | 0.05 0.00 | -1.65 -1.68"]}, "curves_in_HSE06": {"columns": "x | Q in u½Å | the cell's energy in eV above its own minimum, of C_Si(+1) | of C_Si(0). Brackets mark a point that the curve leaves out, as one charge's electrons are changing their state there or before it, and a dash one that wasn't obtained.", "points": ["-0.85 | -5.11 | 2.589 | 6.445", "-0.62 | -3.74 | 1.396 | 4.990", "-0.41 | -2.46 | 0.603 | 3.928", "-0.21 | -1.24 | 0.152 | 3.167", "0.00 | 0.00 | 0.000 | 2.584", "0.14 | 0.85 | 0.067 | 2.245", "0.29 | 1.71 | 0.256 | 1.911", "0.43 | 2.56 | 0.537 | 1.549", "0.57 | 3.42 | 0.864 | 1.137", "0.71 | 4.27 | 1.151 | 0.678", "0.86 | 5.12 | (1.184) | 0.234", "1.00 | 5.98 | (1.071) | 0.000", "1.12 | 6.70 | (1.395) | 0.328", "1.16 | 6.93 | (1.680) | 0.622", "1.22 | 7.30 | (2.491) | 1.453", "1.28 | 7.63 | (3.685) | 2.671"]}, "host_crystal": {"primitive_cell_Å": ["4.9192 0.0000 0.0000", "-2.4596 4.2602 0.0000", "0.0000 0.0000 5.4160"], "supercell_matrix": [[-2, 1, 0], [-2, -3, 0], [2, 1, 2]], "nearest_image_Å": 13, "means_over_directions_in_r²SCAN": {"optical_permittivity": 2.4, "static_permittivity": 4.5, "mean_longitudinal_optical_phonon_meV": 124}, "masses_of_one_band_and_valley_in_HSE06": {"electron": {"density_of_states": 0.49, "harmonic_mean": 0.49}, "hole": {"density_of_states": 4.2, "harmonic_mean": 3.0}}}, "notes_on_the_results": {"notes_with_values_in_HSE06_unless_they_name_another_method": ["In HSE06, DD-r²SCAN and HISS the level stops moving along the line before it reaches the conduction band. An excited state, which an extended curve may follow, or other motions could still take it there, so this doesn't show that electrons are captured slowly.", "In HSE06, DD-r²SCAN, HISS and r²SCAN an atom moves by over 0.6 Å, so one straight vibration describes the change only roughly.", "In DD-r²SCAN the carrier changes its orbital on the defect between the minima. The curves keep to one orbital, so barriers beyond that change are less sure.", "In HISS the curves leave out one or more points at or between the minima, from where the energy or slope breaks from their trend, so barriers beyond that are less sure.", "A level that involves a strongly relaxed state can depend on the cell. "]}, "run_times": ["HSE06 relaxation and search for lower electronic states in our DFT code, 3 runs (144 atoms): 14 to 24 s each on one H200.", "HSE06 in our DFT code: both charges' relaxations, the points of both curves, and the searches for lower electronic states (144 atoms): 149 s on one H200.", "HSE06 relaxation of the perfect supercell, and band edges in the primitive cell, in our DFT code (144 atoms): 15 s on one H200.", "HSE06 electron–phonon couplings with the band edges in our DFT code (144 atoms): 85 s on one H200.", "DD-r²SCAN in our DFT code: both charges' relaxations, the points of both curves, and the searches for lower electronic states (144 atoms): 228 s on one H200.", "DD-r²SCAN relaxation of the perfect supercell, and band edges in the primitive cell, in our DFT code (144 atoms): 14 s on one H200.", "HISS in our DFT code: both charges' relaxations, the points of both curves, and the searches for lower electronic states (144 atoms): 215 s on one H200.", "HISS relaxation of the perfect supercell, and band edges in the primitive cell, in our DFT code (144 atoms): 24 s on one H200.", "r²SCAN in our DFT code: both charges' relaxations, the points of both curves, and the searches for lower electronic states (144 atoms): 388 s on 32 vCPUs (AMD EPYC).", "r²SCAN relaxation of the perfect supercell, and band edges in the primitive cell, in our DFT code (144 atoms): 10 s on 32 vCPUs (AMD EPYC)."]}